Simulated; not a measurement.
{"formula": "Ba5Sb4", "space_group": "Cmce", "property": "relaxed structure and formation energy", "method": {"name": "r²SCAN+rVV10", "program": "dft"}, "notes": ["A learned potential took the relaxation's first steps, and DFT finished it. No distortion of lower symmetry was looked for, except any that an order of spins or orbitals brings, so the crystal may be unstable against one.", "The values with spin–orbit coupling rest on a further run, with no atom moved. All the others leave it out.", "The hull is built from a list of measured and predicted phases of these elements, in the same method. Most of those were relaxed by a learned potential and then loosely by DFT, which in a few left the potential's cell as it was.", "A label such as Ba1 counts that element's sites, in the structure's order.", "The formation energy is relative to bcc Ba and rhombohedral Sb."], "caution": "Some of these results are doubtful; see the notes after them.", "structure": {"cell": {"a": 17.788, "b": 9.055, "c": 9.102}, "sites": [["Ba", "4a", 0, 0, 0], ["Ba", "16g", 0.1462, 0.1697, 0.3342], ["Sb", "8d", 0.1988, 0, 0], ["Sb", "8f", 0, 0.1128, 0.6127]], "relaxed_in": "r²SCAN+rVV10", "before_relaxation": {"source": "a calculated one from the Materials Project", "space_group": "Pnma", "cell": {"a": 9.144, "b": 18.002, "c": 9.191}, "sites": [["Ba", "4c", 0.2462, 0.25, 0.0015], ["Ba", "8d", 0.0762, 0.1031, 0.6665], ["Ba", "8d", 0.0862, 0.6045, 0.8374], ["Sb", "4c", 0.1334, 0.25, 0.3907], ["Sb", "4c", 0.3582, 0.25, 0.6149], ["Sb", "8d", 0.2474, 0.0517, 0.0037]]}}, "values": {"formation_energy_eV_per_atom": -1.316, "energy_above_hull_meV_per_atom": 0, "cohesive_energy_eV_per_atom": 3.79, "band_gap_eV": 0.45, "gap_is_direct": false, "least_direct_gap_eV": 0.81, "density_g_per_cm3": 5.32, "volume_Å3_per_atom": 40.72, "magnetic_order": "none", "formation_energy_with_spin_orbit_eV_per_atom": -1.319, "band_gap_with_spin_orbit_eV": 0.43, "least_direct_gap_with_spin_orbit_eV": 0.76, "dimensions_of_bonding": 3, "is_polar": false, "nearest_neighbours_Å": {"Sb–Sb": 2.9, "Ba–Sb": 3.48}, "neighbours": {"Ba1": "6 Sb (2 at 3.54, 2 at 3.65 and 2 at 3.67 Å) and 8 Ba (4 at 4.24 and 4 at 4.29 Å)", "Ba2": "6 Sb at 3.48 to 3.83 Å and 4 Ba at 4.00 to 4.31 Å", "Sb1": "7 Ba at 3.48 to 3.54 Å", "Sb2": "1 Sb at 2.90 Å and 8 Ba at 3.65 to 3.83 Å"}, "lowest_mixture_of_other_formulas": [{"formula": "Ba11Sb10", "space_group": "Immm", "share_of_atoms": 0.583, "formation_energy_eV_per_atom": -1.262, "structure_is_from": "the Materials Project"}, {"formula": "Ba3Sb2", "space_group": "Pnma", "share_of_atoms": 0.417, "formation_energy_eV_per_atom": -1.299, "structure_is_from": "our own calculations"}], "energy_above_that_mixture_meV_per_atom": -38}, "measured": ["Measured at an unlisted temperature: a = 17.749 Å, b = 9.021 Å and c = 9.059 Å (Derrien et al., Acta Crystallographica C, 1999; COD 2008660). The relaxed volume is 1.1% larger. In the measured cell, the relaxed fractional coordinates put every atom within 0.01 Å of its measured place.", "Measured on Ba5Sb4 (Gd5Si4 type, Pnma): density 5.37 g/cm³ (X-ray density, X-ray diffraction)."], "notes_on_the_results": {"notes": ["With a gap as narrow as this crystal's, r²SCAN+rVV10 can put the wrong valley lowest, as it does in Ge.", "The crystal's relaxation began in space group Pnma with 36 atoms in the primitive cell, and ended within 0.03 Å of the higher symmetry of space group Cmce.", "Another structure of this formula, one from the Materials Project in space group Pnma, is level with the crystal, and has nearly the same volume.", "The relaxed crystal is itself among the listed phases, one from the Materials Project, and the Materials Project or the COD lists a sample in its space group.", "No moments survive from a start with parallel spins.", "The band gap is indirect, from Γ to a point near k = (0.03, 0, 0.44). The least direct gap lies at a point near k = (0.08, 0.36, 0.02). Here k is in the reciprocal axes of the conventional cell.", "In r²SCAN+rVV10, a gap as narrow as this crystal's is often half the real one, or less."], "on_the_method": {"known_error": "On compounds with a large volume per atom in our tests, it missed measured formation enthalpies by 0.06 eV per atom and volumes by 1.7% on average. Its competing phases and elements may have used any of our builds. Put on one zero, their energies agreed within 0.13 meV per atom in nine of ten, but about one magnetic run in fifty ended in another state."}}, "run_times": {"relaxation_and_ground_state": ["The learned potential PET-MAD, first guess at the structure, which DFT may not use (36 atoms): 13 s on 4 vCPUs (AMD EPYC).", "r²SCAN+rVV10 single point, 2 runs (spin-polarised): 14 s (18 atoms, 3×3×3 k-mesh) and 16 s (36 atoms, 8 k-points) on 16 vCPUs (AMD EPYC).", "r²SCAN+rVV10 single point (18 atoms, 3×3×3 k-mesh): 16 s on 4 vCPUs (AMD EPYC).", "r²SCAN+rVV10 relaxation, 4 runs: from 13 s (18 atoms, 36 k-points, 2 steps) to 44 s (36 atoms, 18 k-points, 7 steps) on 16 vCPUs (AMD EPYC), summing to 95 s.", "r²SCAN+rVV10 single point with band energies, 4 runs (18 atoms, 36 k-points): from 11 s (bands at 7 k-points) to 25 s (bands at 44 k-points) on 16 vCPUs (AMD EPYC), summing to 80 s.", "r²SCAN+rVV10+SOC single point with band energies (18 atoms, 3×3×3 k-mesh, bands at 12 k-points): 17 s on 16 vCPUs (AMD EPYC).", "Together these used 61 vCPU-minutes."]}}